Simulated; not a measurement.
{"series": "Interstitial H at the dislocations of BP", "what_changes": "the dislocation", "about": "These values are gathered from the members' own records, and the series may have further members that aren't given here. A pair of members is compared in the methods that have both. The methods disagree on it if two put it in opposite orders, each by more than any stated margin, and it's otherwise too close to tell if one is within that margin. Signs are counted likewise. A percentage is null where the mean size is within the margin. Agreement between methods doesn't show that they're right.", "quantities": [{"quantity": "the binding energy at the best place found, with the Fermi level at mid-gap unless a note says otherwise, in eV (positive for attraction)", "methods_and_checks": ["Plane-wave PAW DFT, on periodic arrays of dislocations 1 to 4 nm apart. r²SCAN relaxed the structures, and the other methods are single points. This kind of calculation missed its small check against measurements. In Si, r²SCAN binds neutral O 44% and neutral B 90% more strongly than measured, and neutral Au 53% more weakly, though measurements average over sites. A weaker check of sites, mostly against images of nitride alloys, passed with 9 of 10: in eight cases in GaN, AlN and diamond (four from one experiment) r²SCAN puts the solute on the observed side of the core, as its size alone would, and in GaN it picks the dislocation that gathers more Al, but not the one that gathers more Mg. Binding energies in other hosts, and the charge levels, are unchecked."], "members": [{"member": "30° Shockley partial (B core)", "note": "Its charge is +1 at the core and 0 in the perfect crystal. Its record lists doubts.", "r²SCAN": 2.45, "HSE06": 2.55, "dielectric-dependent r²SCAN hybrid": 2.53}, {"member": "30° Shockley partial (P core)", "note": "Its charge is −1 at the core and 0 in the perfect crystal. Its record lists doubts.", "r²SCAN": 2.0, "HSE06": 2.02, "dielectric-dependent r²SCAN hybrid": 2.04}], "agreement": {"margin": 0.03, "all methods": {"on_each_member's_sign": {"agree": 2, "disagree": 0}, "on_each_pair's_order": {"agree": 1, "disagree": 0}}, "HSE06 against r²SCAN": {"on_each_member's_sign": {"agree": 2, "disagree": 0}, "on_each_pair's_order": {"agree": 1, "disagree": 0}, "mean_difference": 0.06, "mean_absolute_difference_as_percent_of_the_mean_size": 2.7, "mean_absolute_difference_in_changes_between_members_as_percent_of_their_mean_size": 17.8}, "dielectric-dependent r²SCAN hybrid against r²SCAN": {"on_each_member's_sign": {"agree": 2, "disagree": 0}, "on_each_pair's_order": {"agree": 1, "disagree": 0}, "mean_difference": 0.06, "mean_absolute_difference_as_percent_of_the_mean_size": 2.7, "mean_absolute_difference_in_changes_between_members_as_percent_of_their_mean_size": 8.9}}}]}